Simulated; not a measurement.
{"formula": "CuSiO3", "space_group": "Pmma", "property": "Bader charges", "method": {"name": "r²SCAN+rVV10, with Bader's analysis of the density", "program": "our DFT code", "known_error": "In our tests on over 100 crystals, our DFT code's and VASP's mean charges of an element differed by 0.01 e in the median, and by about 0.3 e at most, in perchlorates, where our DFT code's match a calculation with all the electrons."}, "notes": ["Sites are numbered by element in the order of the structure's list, and are given only where an element's atoms differ by 0.05 e or more.", "A Bader charge is not an oxidation state: in a salt it's usually smaller, and in an alloy it also counts how the atoms share the space.", "Our own script averages the atoms' charges, and gives any maximum of the density on a bond between two like atoms of a non-metal or metalloid to those atoms.", "The remaining notes are on the crystal's structure and ground state.", "A non-collinear magnetic order, of which none was calculated, may be lower.", "Without a U, the gap in r²SCAN+rVV10 of a compound with moments on an open d shell can be several times too narrow.", "r²SCAN+rVV10 can choose the wrong magnetic order, or give one to a crystal that really has none."], "values": {"mean_charges_e": {"Cu": 1.26, "Si": 3.32, "O": -1.53}, "charges_of_unlike_sites_e": {"O1": -1.67, "O2": -1.45}, "mean_basin_volumes_Å3": {"Cu": 10.3, "Si": 2.8, "O": 14.3}}, "structure": {"cell": {"a": 8.579, "b": 2.833, "c": 4.612}, "sites": [["Cu", "2a", 0, 0, 0], ["Si", "2f", 0.25, 0.5, 0.4125], ["O", "2e", 0.25, 0, 0.6014], ["O", "4j", 0.0938, 0.5, 0.2165]], "relaxed_in": "r²SCAN+rVV10", "starting_structure": "a calculated one from the Materials Project"}, "ground_state": {"method": "r²SCAN+rVV10", "program": "our DFT code", "energy_above_hull_meV_per_atom": 56, "magnetic_order": "antiferromagnetic"}, "notes_on_the_results": {"notes": ["The remaining notes are on the crystal's structure and ground state.", "An estimate puts this formula's other structure higher. It rests on a stored DFT result in our DFT code's r²SCAN, shifted by a fit to the scale of our DFT code's r²SCAN+rVV10. Only the shift depends on a structure that a learned potential relaxed."]}, "run_times": {"this_property": ["Our DFT code, r²SCAN+rVV10 single point with Bader charges (40 atoms, 96 k-points, spin-polarised): 46 s on 16 vCPUs (AMD EPYC)."]}}